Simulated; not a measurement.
{"formula": "Nb4SiSe8", "space_group": "R3m", "property": "relaxed structure and formation energy", "method": {"name": "r²SCAN", "program": "dft", "known_error": "On compounds other than oxides and halides in our tests, it missed measured formation enthalpies by 0.06 eV per atom and volumes by 1.6% on average. Its competing phases and elements may have used any of our builds. Put on one zero, their energies agreed within 0.13 meV per atom in nine of ten, but about one magnetic run in fifty ended in another state."}, "notes": ["A learned potential took the relaxation's first steps, and DFT finished it. No distortion of lower symmetry was looked for, except any that an order of spins or orbitals brings, so the crystal may be unstable against one.", "The hull is built from a list of measured and predicted phases of these elements, in the same method. Most of those were relaxed by a learned potential and then loosely by DFT, which in a few left the potential's cell as it was.", "In our tests the cohesive energies of 22 transition metals missed by 0.4 eV per atom on average, and a compound carries its elements' errors in proportion.", "A label such as Nb1 counts that element's sites, in the structure's order.", "The formation energy is relative to bcc Nb, diamond Si and trigonal Se.", "Our list of phases has no other structure of this formula, so none was compared.", "Its gap is called direct or indirect in the zone of the magnetic cell, which is twice as large as the crystal's primitive cell and folds its bands.", "r²SCAN can choose the wrong magnetic order, or give one to a crystal that really has none."], "caution": "Some of these results are doubtful; see the notes after them.", "structure": {"cell": {"a": 7.468, "c": 17.825}, "sites": [["Nb", "3a", 0, 0, 0], ["Nb", "9b", 0.1397, 0.8603, 0.8764], ["Si", "3a", 0, 0, 0.4119], ["Se", "3a", 0, 0, 0.2792], ["Se", "3a", 0, 0, 0.776], ["Se", "9b", 0.1496, 0.8504, 0.6163], ["Se", "9b", 0.1591, 0.8409, 0.116]], "relaxed_in": "r²SCAN", "before_relaxation": {"source": "a guess, made by putting other elements into a structure that a learned potential had relaxed, and scaling its cell", "space_group": "F-43m", "cell": {"a": 10.469}, "sites": [["Nb", "16e", 0.3991, 0.3991, 0.3991], ["Si", "4a", 0, 0, 0], ["Se", "16e", 0.1348, 0.1348, 0.1348], ["Se", "16e", 0.6322, 0.6322, 0.6322]]}}, "values": {"formation_energy_eV_per_atom": -0.886, "energy_above_hull_meV_per_atom": 62, "cohesive_energy_eV_per_atom": 4.78, "band_gap_eV": 0.35, "gap_is_direct": true, "least_direct_gap_eV": 0.35, "density_g_per_cm3": 5.97, "volume_Å3_per_atom": 22.07, "magnetic_order": "antiferromagnetic", "kind_of_order_is_decided_in_this_method": true, "net_moment_μB_per_formula_unit": 0.0, "dimensions_of_bonding": 3, "is_polar": true, "nearest_neighbours_Å": {"Si–Se": 2.35, "Nb–Se": 2.51}, "neighbours": {"Nb1": "6 Se (3 at 2.54 and 3 at 2.92 Å) and 3 Nb at 2.85 Å [NbSe₆ octahedron, uneven bonds, angles 75 to 108°]", "Nb2": "6 Se at 2.51 to 2.85 Å and 3 Nb (1 at 2.85 and 2 at 3.13 Å) [NbSe₆ octahedron, uneven bonds, angles 77 to 110°]", "Si": "4 Se (3 at 2.35 and 1 at 2.37 Å) [SiSe₄ tetrahedron]", "Se1 and Se4": "1 Si at 2.35 to 2.37 Å and 3 Nb at 2.79 to 2.92 Å", "Se2 and Se3": "3 Nb at 2.51 to 2.54 Å"}, "lowest_mixture_of_other_formulas": [{"formula": "Nb2SiSe4", "space_group": "P2_1/c", "share_of_atoms": 0.538, "formation_energy_eV_per_atom": -0.897, "structure_is_by_analogy": true}, {"formula": "NbSe2", "space_group": "P6_3/mmc", "share_of_atoms": 0.462, "formation_energy_eV_per_atom": -1.006, "structure_is_from": "the Materials Project"}], "energy_above_that_mixture_meV_per_atom": 62}, "notes_on_the_results": {"notes": ["The crystal's relaxation began in space group F-43m with 13 atoms in the primitive cell, and didn't keep that symmetry.", "Through its 6 Se, each Nb shares edges with 6 Nb, and corners with 3 Si. Through its 4 Se, Si shares corners with 12 Nb.", "The starting structure's symmetry leaves electrons in a partly filled degenerate level, so strains that split it were tried too, and led to this state.", "Without a U, the gap in r²SCAN of a compound with moments on an open d shell can be several times too narrow."]}, "run_times": {"relaxation_and_ground_state": ["The learned potential PET-MAD, first guess at the structure, which DFT may not use (13 atoms): 13 s on 4 vCPUs (AMD EPYC).", "r²SCAN single point, 17 runs (13 atoms): from 10 s (5×5×5 k-mesh, light settings) to 52 s (4×4×4 k-mesh, spin-polarised, light settings) on 4 vCPUs (AMD EPYC), summing to 6.9 min.", "r²SCAN single point, 8 runs (spin-polarised): from 12 s (26 atoms, 64 k-points, light settings) to 44 s (26 atoms, 216 k-points) on 16 vCPUs (AMD EPYC), summing to 3.2 min.", "r²SCAN relaxation, 3 runs (spin-polarised): from 15 s (13 atoms, 5×5×5 k-mesh, 4 steps) to 48 s (26 atoms, 64 k-points, 6 steps) on 16 vCPUs (AMD EPYC), summing to 97 s.", "r²SCAN single point, 3 runs (13 atoms, 4×4×4 k-mesh, spin-polarised, light settings): 89 s to 1.8 min each on 4 vCPUs (AMD EPYC), summing to 4.8 min.", "r²SCAN single point, 2 runs (13 atoms, 5×5×5 k-mesh, spin-polarised, light settings): 34 to 44 s each on 16 vCPUs (AMD EPYC).", "r²SCAN single point with band energies, 2 runs (26 atoms, 108 k-points, spin-polarised): 63 s (bands at 40 k-points) and 70 s (bands at 33 k-points) on 16 vCPUs (AMD EPYC).", "Together these used 3.0 vCPU-hours."]}}